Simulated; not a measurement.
{"series": "Monolayers with CH on the site of an atom", "what_changes": "the host", "about": "These values are gathered from the members' own records, and the series may have further members that aren't given here. A pair of members is compared in the methods that have both. The methods disagree on it if two put it in opposite orders, each by more than any stated margin, and it's otherwise too close to tell if one is within that margin. Signs are counted likewise. A percentage is null where the mean size is within the margin. Agreement between methods doesn't show that they're right.", "quantities": [{"quantity": "the neutral defect's formation energy, with every element from its own phase, in eV", "methods_and_checks": ["Plane-wave DFT, of single defects or pairs in free-standing monolayers, in cells of 72 to 252 sites at Γ, with no spin–orbit coupling. Each charge's lowest shape and spin was searched for, and charged cells are corrected to a lone defect. HSE06, r²SCAN+rVV10 and rev-vdW-DF2 are relaxed on their own lattices. The screened hybrid, whose exact exchange follows the sheet's screening, is a single point on HSE06's structure. X_Y is X on a site of Y, v a vacancy, ad an adatom and i an interstitial. The levels missed their lab check, by about 15% of the gap against 12 that were measured on substrates, and ordered those no better than chance. HSE06's type of doping was right in 24 of 26 cases. No formation energy was checked against a measurement."], "members": [{"member": "CH_P in phosphorene", "HSE06": 0.54, "r²SCAN+rVV10": 0.53, "rev-vdW-DF2": 0.56}, {"member": "CH_As in arsenene", "HSE06": 1.25, "r²SCAN+rVV10": 1.17, "rev-vdW-DF2": 1.18}, {"member": "CH_Sb in antimonene", "HSE06": 1.74, "r²SCAN+rVV10": 1.6, "rev-vdW-DF2": 1.59}], "agreement": {"margin": 0.1, "all methods": {"on_each_member's_sign": {"agree": 3, "disagree": 0}, "on_each_pair's_order": {"agree": 3, "disagree": 0}}, "r²SCAN+rVV10 against HSE06": {"on_each_member's_sign": {"agree": 3, "disagree": 0}, "on_each_pair's_order": {"agree": 3, "disagree": 0}, "mean_difference": -0.0767, "mean_absolute_difference_as_percent_of_the_mean_size": 6.5, "mean_absolute_difference_in_changes_between_members_as_percent_of_their_mean_size": 10.8}, "rev-vdW-DF2 against HSE06": {"on_each_member's_sign": {"agree": 3, "disagree": 0}, "on_each_pair's_order": {"agree": 3, "disagree": 0}, "mean_difference": -0.0667, "mean_absolute_difference_as_percent_of_the_mean_size": 6.8, "mean_absolute_difference_in_changes_between_members_as_percent_of_their_mean_size": 14.2}}}]}